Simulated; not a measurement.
{"formula": "C3H9Br3P2", "space_group": "P2_1/c", "property": "Bader charges", "method": {"name": "r²SCAN+rVV10, with Bader's analysis of the density", "program": "our DFT code", "known_error": "In our tests on over 100 crystals, our DFT code's and VASP's mean charges of an element differed by 0.01 e in the median, and by about 0.3 e at most, in perchlorates, where our DFT code's match a calculation with all the electrons."}, "notes": ["Sites are numbered by element in the order of the structure's list, and are given only where an element's atoms differ by 0.05 e or more.", "A Bader charge is not an oxidation state: in a salt it's usually smaller, and in an alloy it also counts how the atoms share the space.", "Our own script averages the atoms' charges, and gives any maximum of the density on a bond between two like atoms of a non-metal or metalloid to those atoms.", "The remaining notes are on the crystal's structure and ground state.", "In a crystal of molecules, the gap in r²SCAN+rVV10 was typically 35 to 45% narrower than by G₀W₀ in our tests."], "structure": {"cell": {"a": 7.092, "b": 16.81, "c": 8.988, "beta": 120.83}, "sites": [["C", "4e", 0.1208, 0.0976, 0.4578], ["C", "4e", 0.2956, 0.0879, 0.8303], ["C", "4e", 0.3267, 0.233, 0.6778], ["H", "4e", 0.0331, 0.6153, 0.0508], ["H", "4e", 0.1344, 0.1098, 0.8], ["H", "4e", 0.1247, 0.0335, 0.441], ["H", "4e", 0.1373, 0.128, 0.358], ["H", "4e", 0.1699, 0.2456, 0.669], ["H", "4e", 0.2979, 0.0232, 0.8304], ["H", "4e", 0.3297, 0.2385, 0.0703], ["H", "4e", 0.4198, 0.1097, 0.9577], ["H", "4e", 0.4627, 0.2444, 0.2996], ["P", "4e", 0.3436, 0.1269, 0.6666], ["P", "4e", 0.3288, 0.5845, 0.7964], ["Br", "4e", 0.1512, 0.5945, 0.5009], ["Br", "4e", 0.2257, 0.7179, 0.8382], ["Br", "4e", 0.4904, 0.0621, 0.3084]], "relaxed_in": "r²SCAN+rVV10", "starting_structure": "a calculated one from the Materials Project"}, "values": {"mean_charges_e": {"C": -0.75, "H": 0.09, "P": 1.37, "Br": -0.44}, "charges_of_unlike_sites_e": {"P1": 2.07, "P2": 0.66, "Br1": -0.35, "Br2": -0.45, "Br3": -0.52}, "mean_basin_volumes_Å3": {"C": 12.6, "H": 6.3, "P": 13.5, "Br": 36.3}}, "ground_state": {"method": "r²SCAN+rVV10", "program": "our DFT code", "energy_above_hull_meV_per_atom": 8, "magnetic_order": "none"}, "run_times": {"this_property": ["Our DFT code, r²SCAN+rVV10 single point with Bader charges (68 atoms, 48 k-points): 38 s on 16 vCPUs (AMD EPYC)."]}}